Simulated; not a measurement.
{"material": "amorphous Zn₅₃Ga₄₇ oxide", "family": "amorphous oxide semiconductors", "design": {"base": "Zn", "second": "Ga", "second_percent": 47, "third": null, "third_percent": 0, "fourth": null, "fourth_percent": 0}, "nominal_atomic_percent": {"Ga": 21.03, "O": 55.26, "Zn": 23.71}, "method": "One cell of this glass, which learned potentials quenched from the melt and DFT then relaxed. One cell's values scatter about the glass's. Springs kept the hot anions from pairing. So fast a quench leaves more disorder than a real glass has, and the composition may really crystallise or unmix. VASP then calculated the cells in r²SCAN+rVV10 at one k-point, without spin. A cell counts as relaxed if no force is over 0.15 eV/Å. A learned potential proposes how the ions follow a strain or a field, and directions in which it slides are pinned. That can leave one cell's modulus a fifth too high. The moduli are Voigt's averages, an upper bound. Neighbours are counted within 1.32 times the cation's usual distance to its three nearest anions, and their means are over the cations. The mean bond length averages each kind of bond's median. The formation energy is from the elements' crystals and molecules, whose runs had their own cutoff and k-meshes, with no correction. The electrons' responses are plain r²SCAN's. ε∞ is from our DFT code, by perturbation theory on a 3×3×3 mesh, with the cells as VASP had relaxed them. The ions' part of κ is VASP's, with Born charges from a finite field at one k-point. The spectrum is VASP's, of independent electrons on a 3×3×3 mesh, with the empty bands raised by HSE06's shift. Tauc's line is fitted where α is 30,000 to 200,000 per cm, and no gap is given where it ends well below the cells' lowest transitions. The index is at 633 nm, from our DFT code's ε∞, with that spectrum's dispersion.", "check_against_measurements": {"summary": "Against measurements on dense films and bulk glasses of oxides and oxynitrides, this method's mean error, and its root-mean-square error in a change, were: density 1% low and 5% (45 cases); Young's modulus 18% low and 21% (29 cases); index 1% high and 3% (34 cases); dielectric constant κ 3% low and 37% (76 cases); Tauc gap 13% low and 23% (31 cases, and 1 with no value). Over amorphous materials of all sorts, they were 1% high and 2% for 50 bond lengths, and 1% high and 13% for 53 coordination numbers. No formation energy or thermal conductivity was compared. Those cases had ε∞ from VASP's finite field at one k-point, so the index and κ with our DFT code's ε∞ haven't been compared with measurements.", "properties": {"density": {"bar": "met", "least_change_taken_as_resolved": "12%"}, "Young's modulus": {"bar": "missed, with an error in a change of 21% (23% among films), against a bar of 11% and 64% for predicting no change", "least_change_taken_as_resolved": "26%"}, "refractive index": {"bar": "missed, with an error in a change of 4.1% among films, against a bar of 3.5% and 19% for predicting no change", "least_change_taken_as_resolved": "7%"}, "dielectric constant κ": {"bar": "missed, with an error in a change of 37% (45% among films), against a bar of 15% and 90% for predicting no change", "least_change_taken_as_resolved": "57%"}, "mean bond length": {"bar": "missed, with an error in a change of 2.7% among films, against a bar of 2% and 22% for predicting no change", "least_change_taken_as_resolved": "4%"}, "mean coordination number": {"bar": "missed, with an error in a change of 13% (15% among films), against a bar of 10% and 69% for predicting no change", "least_change_taken_as_resolved": "17%"}}}, "atoms_in_the_cell": {"Ga": 22, "O": 57, "Zn": 24}, "density_g_per_cm3": 5.484, "youngs_modulus_gpa": 100.447, "mean_coordination": 4.37, "mean_bond_length_angstrom": 1.943, "formation_energy_ev_per_atom": -1.8, "static_dielectric_constant": 14.09, "refractive_index": 2.014, "bulk_modulus_gpa": 101.543, "shear_modulus_gpa": 37.617, "electronic_dielectric_constant": 3.895, "hse06_gap_between_levels_at_gamma_ev": 2.931, "failures": [], "structure_from_the_learned_potential": {"cubic_cell_side_angstrom": 10.771, "positions_angstrom": {"Ga": [[4.164, 1.347, 8.971], [0.987, 10.133, 5.617], [3.284, 5.749, 2.112], [2.825, 4.335, 4.82], [6.134, 6.166, 0.429], [6.811, 8.348, 5.569], [3.375, 1.032, 4.307], [8.813, 1.847, 6.952], [0.283, 9.484, 1.88], [0.947, 8.068, 8.329], [9.642, 7.762, 4.504], [1.431, 3.666, 0.213], [5.979, 0.322, 3.529], [9.269, 9.749, 9.946], [4.056, 1.493, 1.214], [3.412, 7.814, 9.651], [0.719, 4.724, 7.777], [8.072, 2.656, 4.063], [5.754, 5.14, 5.471], [3.215, 6.671, 6.948], [0.506, 2.631, 5.133], [0.629, 6.7, 0.711]], "O": [[2.76, 10.446, 5.353], [7.117, 5.207, 1.751], [9.565, 9.153, 0.842], [4.168, 4.768, 3.406], [9.755, 8.184, 8.886], [0.069, 3.202, 3.447], [0.496, 9.633, 7.352], [4.773, 3.112, 8.983], [0.468, 8.638, 4.702], [1.559, 7.487, 10.073], [6.21, 6.784, 4.585], [5.499, 2.38, 1.818], [6.823, 7.789, 0.758], [9.639, 6.078, 0.444], [8.575, 8.126, 5.968], [9.189, 3.062, 5.52], [1.849, 5.661, 3.936], [6.9, 5.412, 6.859], [6.836, 10.689, 1.872], [1.225, 4.024, 6.142], [4.389, 5.522, 0.535], [1.402, 6.492, 7.362], [1.779, 10.036, 1.038], [1.688, 5.232, 1.228], [2.416, 2.211, 0.774], [2.365, 1.035, 8.818], [10.492, 3.088, 0.505], [5.091, 1.521, 4.706], [0.566, 7.674, 2.279], [7.155, 2.612, 7.327], [7.656, 0.872, 4.273], [4.97, 0.345, 7.568], [0.194, 0.988, 5.869], [6.816, 4.077, 4.325], [10.448, 0.394, 9.801], [4.739, 0.577, 10.553], [5.783, 9.463, 4.497], [10.351, 0.138, 2.821], [4.404, 8.602, 0.1], [9.733, 5.242, 7.93], [1.788, 4.305, 9.28], [8.456, 8.292, 3.229], [6.993, 5.672, 9.58], [4.002, 5.043, 6.116], [9.36, 5.902, 4.432], [4.186, 6.391, 8.589], [3.467, 7.815, 5.535], [8.412, 2.681, 2.258], [6.015, 8.473, 7.254], [3.976, 0.22, 2.672], [8.28, 0.097, 7.133], [3.413, 7.59, 2.628], [2.412, 2.537, 4.486], [7.495, 10.156, 9.79], [7.825, 2.87, 10.354], [2.86, 8.595, 8.075], [10.196, 2.457, 8.022]], "Zn": [[4.708, 7.909, 3.978], [3.762, 4.641, 9.487], [8.703, 4.873, 6.336], [10.311, 1.934, 2.127], [6.663, 10.235, 8.094], [1.964, 7.574, 4.08], [0.686, 0.949, 7.928], [8.5, 10.295, 2.92], [3.957, 9.543, 6.712], [0.104, 5.05, 3.63], [9.332, 9.314, 7.234], [8.591, 7.588, 1.38], [5.864, 1.667, 6.391], [7.634, 6.004, 3.446], [3.421, 9.288, 1.594], [6.175, 6.711, 8.114], [1.591, 0.595, 10.508], [5.74, 4.012, 2.621], [6.124, 9.589, 0.311], [8.693, 4.182, 0.902], [6.683, 3.631, 8.927], [9.535, 2.166, 9.793], [8.961, 6.305, 9.323], [7.106, 1.683, 0.96]]}}, "structure_relaxed_by_dft": {"cubic_cell_side_angstrom": 10.673, "positions_angstrom": {"Ga": [[3.964, 1.208, 8.813], [0.902, 10.079, 5.473], [3.344, 5.726, 1.953], [2.757, 4.26, 4.697], [6.037, 6.446, 0.527], [7.08, 8.615, 5.565], [3.239, 1.052, 4.141], [8.612, 1.295, 6.299], [0.408, 9.43, 1.902], [1.163, 8.128, 8.303], [9.516, 7.667, 4.591], [1.387, 3.645, 0.17], [6.001, 0.387, 3.641], [9.214, 9.616, 10.075], [3.897, 1.436, 1.146], [3.616, 7.714, 9.516], [0.813, 4.774, 7.723], [8.257, 2.935, 3.894], [5.859, 5.074, 5.568], [3.238, 6.48, 6.744], [0.366, 2.709, 5.07], [0.744, 6.65, 0.625]], "O": [[2.677, 10.462, 5.325], [6.906, 5.085, 1.582], [9.364, 9.099, 1.159], [4.005, 4.647, 3.256], [9.899, 8.147, 9.036], [10.377, 3.308, 3.391], [0.478, 9.568, 7.242], [4.596, 2.968, 8.706], [0.455, 8.577, 4.544], [1.784, 7.345, 9.967], [6.228, 6.757, 4.767], [5.266, 2.562, 1.361], [6.798, 7.688, 1.729], [9.661, 6.018, 0.477], [8.63, 7.453, 6.208], [9.143, 3.139, 5.523], [1.631, 5.629, 4.182], [6.703, 4.961, 7.212], [6.841, 0.096, 1.991], [1.319, 3.798, 6.253], [4.323, 5.602, 0.362], [1.434, 6.518, 7.277], [1.869, 9.804, 0.882], [1.624, 5.13, 1.359], [2.203, 2.149, 0.865], [2.151, 1.19, 8.694], [10.307, 3.144, 0.333], [4.948, 1.719, 4.5], [0.757, 7.624, 2.182], [7.127, 2.271, 7.08], [7.714, 1.139, 4.41], [4.904, 0.319, 7.458], [10.567, 0.938, 5.548], [6.786, 4.126, 4.228], [10.29, 0.403, 9.93], [4.417, 0.386, 10.406], [5.619, 9.55, 4.658], [10.492, 0.286, 2.75], [4.797, 8.259, 0.112], [9.723, 4.963, 8.194], [1.86, 4.361, 9.232], [8.238, 8.878, 4.036], [7.083, 6.49, 9.668], [4.018, 4.902, 5.971], [9.225, 6.29, 3.373], [4.212, 6.318, 8.364], [3.414, 7.764, 5.461], [8.272, 2.629, 2.075], [5.97, 8.401, 7.127], [3.934, 0.195, 2.595], [7.998, 10.196, 6.722], [3.537, 7.51, 2.594], [2.174, 2.526, 4.219], [7.43, 9.975, 9.808], [7.632, 2.926, 10.101], [2.96, 8.775, 8.156], [9.667, 1.964, 7.756]], "Zn": [[4.807, 7.867, 4.016], [3.823, 4.59, 9.335], [8.487, 4.076, 7.045], [10.299, 2.004, 1.932], [6.529, 10.049, 8.126], [1.991, 7.498, 3.975], [0.529, 0.882, 7.829], [8.618, 10.479, 3.046], [4.014, 9.411, 6.527], [0.138, 5.147, 3.125], [9.293, 8.889, 7.295], [8.731, 7.352, 1.642], [5.571, 1.701, 6.26], [7.242, 6.055, 3.266], [3.565, 9.153, 1.444], [6.232, 6.721, 7.983], [1.532, 0.572, 10.404], [5.64, 3.86, 2.615], [6.384, 9.366, 0.676], [8.515, 4.205, 0.78], [6.468, 3.276, 8.633], [9.316, 2.13, 9.588], [8.971, 6.338, 9.29], [6.94, 1.758, 0.866]]}}, "run_times": ["melt and quench on the learned potential PET-MAD-S 1.6, 2 runs (96 atoms): 5,870 to 8,050 s each on 4 vCPUs (AMD EPYC).", "r²SCAN response to a field in our DFT code, 4 runs (96 to 103 atoms): 24 to 27 s each on one H100."]}